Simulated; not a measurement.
{"formula": "PtRhTe6", "space_group": "R-3", "property": "plasma frequency and Fermi velocity", "method": {"name": "r²SCAN+rVV10", "program": "The DFT code and BoltzTraP2 26.3.1", "known_error": "In our tests on 28 metals, its plasma frequencies missed the measured ones by 13% in the median and were mostly too high, most of all in the magnets Fe and FeSn, at 1.7 and 2.6 times the measured."}, "notes": ["BoltzTraP2 interpolated the bands from 464 irreducible k-points. The sums over the Fermi surface are at 300 K, without spin–orbit coupling. The plasma frequency is Drude's, unscreened. All electrons are taken to have one mean free path λ, which isn't calculated. Correlations that make electrons heavier are left out."], "structure": {"cell": {"a": 6.585, "c": 16.07}, "sites": [["Pt", "3a", 0, 0, 0], ["Rh", "3b", 0, 0, 0.5], ["Te", "18f", 0.0049, 0.303, 0.2495]], "relaxed_in": "r²SCAN+rVV10", "starting_structure": "a calculated one from the Alexandria database"}, "values": {"plasma_frequency_eV": 3.81, "rms_fermi_velocity_1e5_m_per_s": 5.77, "resistivity_times_mean_free_path_1e-16_ohm_m2": 20.9, "lowest_plasma_frequency_eV": 3.16, "highest_plasma_frequency_eV": 4.86, "resistivity_times_mean_free_path_along_best_axis_1e-16_ohm_m2": 13.7, "resistivity_times_mean_free_path_along_worst_axis_1e-16_ohm_m2": 28.3}, "ground_state": {"method": "r²SCAN+rVV10", "program": "dft", "energy_above_hull_meV_per_atom": 87, "magnetic_order": "none"}, "notes_on_the_results": {"notes": ["The plasma frequency is 3.16 eV in the ab plane and 4.86 along c, with a root mean square of 3.81. On their own k-mesh, these sums have 0.42 states per eV and atom at the Fermi level.", "The resistivity times λ is 28.3 × 10⁻¹⁶ Ω m² in the ab plane and 13.7 along c, with a harmonic mean of 20.9."]}, "run_times": {"this_property": ["r²SCAN+rVV10 single point with band energies, 5 runs (8 atoms, 6×6×6 k-mesh): from 7 s (bands at 60 k-points) to 21 s (bands at 320 k-points) on 16 vCPUs (AMD EPYC), summing to 71 s.", "BoltzTraP2, band interpolation and Boltzmann transport, 3 runs (8 atoms, 5 bands): from 5 s (60 irreducible k-points) to 6 s (172 irreducible k-points) on 4 vCPUs (AMD EPYC), summing to 16 s.", "Together these used 20 vCPU-minutes."]}}